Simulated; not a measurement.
{"formula": "AgZr2(PO4)3", "space_group": "R-3c", "property": "spin–orbit splittings at the band edges", "method": {"name": "r²SCAN with spin–orbit coupling", "program": "dft", "known_error": "In our tests on 11 semiconductors with no atom heavier than tellurium, r²SCAN's split-off energies were typically 5% under the measured ones (in Carrier and Wei, arXiv:cond-mat/0403409), while its gaps are usually too narrow, and its spin splittings have had only one test against measurement (Sakano et al., arXiv:1205.3005)."}, "notes": ["The bands, and so the gap, were made self-consistent with spin–orbit coupling, with no atom moved.", "The crystal has an inversion, which with time reversal keeps every level twofold, so no band's spins are split.", "The remaining notes are on the crystal's structure and ground state.", "r²SCAN puts Cu's and Ag's filled d levels too high, so such a compound's gap is typically 0.8 to 1.5 eV too narrow, and can close."], "values": {"r²SCAN_gap_without_the_coupling_eV": 4.42, "r²SCAN_gap_with_the_coupling_eV": 4.35, "valence_top_at": "Γ", "conduction_bottom_at": "Γ", "valence_spin_splitting_meV": 0, "valence_spin_splitting_coefficient_α_eV_Å": 0, "conduction_spin_splitting_meV": 0, "conduction_spin_splitting_coefficient_α_eV_Å": 0}, "structure": {"cell": {"a": 8.877, "c": 22.802}, "sites": [["Ag", "6b", 0, 0, 0], ["Zr", "12c", 0, 0, 0.1449], ["P", "18e", 0.2896, 0, 0.25], ["O", "36f", 0.0156, 0.1992, 0.1951], ["O", "36f", 0.0248, 0.1957, 0.9127]], "relaxed_in": "r²SCAN", "starting_structure": "a guess, made by putting other elements into another crystal's structure, and relaxing or resizing it with learned potentials"}, "ground_state": {"method": "r²SCAN", "program": "dft", "energy_above_hull_meV_per_atom": 0, "magnetic_order": "none"}, "notes_on_the_results": {"notes": ["Without the coupling, neither edge is a threefold level that lies clear of the other bands, so no split-off energy is given.", "The remaining notes are on the crystal's structure and ground state.", "The crystal's relaxation began in space group Cc with 36 atoms in the primitive cell, and ended within 0.03 Å of the higher symmetry of space group R-3c."]}, "run_times": {"this_property": ["r²SCAN+SOC single point with band energies (36 atoms, 24 k-points, with a search for the band edges over many further k-points): 38 s on 16 vCPUs (AMD EPYC)."]}}